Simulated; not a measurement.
{"formula": "Hf2O(PO4)2", "space_group": "C2/m", "property": "orbital make-up of the electronic states", "method": {"name": "r²SCAN, with Löwdin's projections of the states", "program": "our DFT code", "known_error": "In our tests on 61 crystals, our DFT code and VASP agreed within 0.05 eV on a centre and 1 point on a share nine times in ten, but another choice of orbitals often changes a share by 10 to 60% of itself, and typically moves a centre by 0.1 eV, or by 0.3 for an early metal's d and 0.7 for a metal's p."}, "notes": ["Our DFT code projects the states on free atoms' orbitals, made orthogonal by Löwdin's method, and our own script averages over energy, so counts and shares are approximate.", "A shell's centre is the mean energy of the middle 80% of its filled states, over all its element's atoms, and its marks are the means around their 10% and 90% points. Its count includes its share of the bonds, so a formally empty shell has one too.", "What a shell has below the lowest energy that is counted, as in the 2s bands of N, O and F, is left out, so its count can be short.", "Energies are from the valence-band top, and states are counted down to −12 eV. A shell may have gaps between its marks, so its centre is a mean and needn't be a level. Weight in a distant band can pull a mark far out, and the centre too.", "The shares of the highest filled and the lowest empty state are means over any states that are degenerate with them. Those within 0.3 eV can differ, since a flatter band nearby can outweigh that state.", "The rest of the states lies in shells that aren't named, such as most elements' outer s, or in no orbital, as between the atoms. Most metals' empty p shells aren't projected on, so their neighbours' counts and shares take in part of that weight.", "These states are calculated without spin–orbit coupling, which would split Hf 5d.", "The remaining notes are on the crystal's structure and ground state.", "The gap in r²SCAN is typically 20 to 30% too narrow, by our tests."], "values": {"filled_shells": {"Hf 5d": {"electrons_per_atom": 1.7, "centre_eV": -3.7, "lower_mark_eV": -6.8, "upper_mark_eV": -1.4}, "P 3p": {"electrons_per_atom": 1.0, "centre_eV": -5.15, "lower_mark_eV": -6.3, "upper_mark_eV": -2.5}, "O 2p": {"electrons_per_atom": 5.0, "centre_eV": -2.75, "lower_mark_eV": -6.2, "upper_mark_eV": -0.5}}, "shares_within_0.3_eV_of_the_valence_band_top_percent": {"O 2p": 98, "Hf 5d": 1, "the rest": 1}, "shares_within_0.3_eV_of_the_conduction_band_bottom_percent": {"Hf 5d": 81, "O 2p": 9, "P 3p": 5, "the rest": 5}, "shares_of_the_highest_filled_state_percent": {"O 2p": 99, "the rest": 1}, "shares_of_the_lowest_empty_state_percent": {"Hf 5d": 83, "O 2p": 7, "P 3p": 5, "the rest": 5}}, "structure": {"cell": {"a": 13.692, "b": 6.59, "c": 10.075, "beta": 131.69}, "sites": [["Hf", "4i", 0.0571, 0, 0.4028], ["Hf", "4i", 0.3158, 0, 0.8649], ["P", "4i", 0.1698, 0, 0.0427], ["P", "4i", 0.4075, 0, 0.6639], ["O", "4i", 0.0327, 0, 0.8566], ["O", "4i", 0.1142, 0, 0.6565], ["O", "4i", 0.2667, 0, 0.5963], ["O", "4i", 0.2732, 0, 0.025], ["O", "4i", 0.4847, 0, 0.8668], ["O", "8j", 0.0696, 0.3108, 0.3965], ["O", "8j", 0.1849, 0.1899, 0.1422]], "relaxed_in": "r²SCAN", "starting_structure": "a calculated one from the Materials Project"}, "ground_state": {"method": "r²SCAN", "program": "our DFT code", "energy_above_hull_meV_per_atom": 0, "magnetic_order": "none"}, "run_times": {"this_property": ["Our DFT code, r²SCAN single point with density of states (26 atoms, 5×5×5 k-mesh, 10×10×10 k-mesh for the density of states): 76 s on 16 vCPUs (AMD EPYC)."]}}